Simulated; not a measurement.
{"formula": "Mo2Be3B2", "space_group": "C2/m", "property": "electric field gradients and quadrupole couplings", "method": {"name": "r²SCAN", "program": "dft", "known_error": "In our tests on 74 crystals, 83 quadrupole couplings of various elements lay typically 10% from the measured ones, and within 25% four times in five, though small ones can be far off."}, "notes": ["The gradients are for atoms at rest. Vzz is the tensor's principal value of largest size. A coupling is the size of eQVzz/h, for the isotope's tabulated quadrupole moment Q (Stone, IAEA, INDC(NDS)-0833, 2021). A site's number counts its element's sites in the structure's order."], "caution": "Some of these results are doubtful; see the notes after them.", "values": {"sites": {"Mo": {"Vzz_1e21_V_per_m2": -8.37, "asymmetry": 0.23, "isotope": "95Mo", "quadrupole_coupling_size_MHz": 4.45, "highest_NQR_line_MHz": 1.32}, "Be1": {"Vzz_1e21_V_per_m2": 0.45, "asymmetry": 0.52, "isotope": "9Be", "quadrupole_coupling_size_MHz": 0.571, "highest_NQR_line_MHz": 0.299}, "Be2": {"Vzz_1e21_V_per_m2": -0.22, "asymmetry": 0.24, "isotope": "9Be", "quadrupole_coupling_size_MHz": 0.283, "highest_NQR_line_MHz": 0.143}, "B": {"Vzz_1e21_V_per_m2": -0.33, "asymmetry": 0.94, "Vzz_axis": "along a", "isotope": "11B", "quadrupole_coupling_size_MHz": 0.326, "highest_NQR_line_MHz": 0.186}}}, "structure": {"cell": {"a": 8.091, "b": 3.136, "c": 5.257, "beta": 101.53}, "sites": [["Mo", "4i", 0.3746, 0, 0.6675], ["Be", "2a", 0, 0, 0], ["Be", "4i", 0.3151, 0, 0.1438], ["B", "4i", 0.0838, 0, 0.6396]], "relaxed_in": "r²SCAN", "starting_structure": "a calculated one from the Alexandria database"}, "ground_state": {"method": "r²SCAN", "program": "dft", "energy_above_hull_meV_per_atom": 8, "magnetic_order": "none"}, "notes_on_the_results": {"notes": ["By Löwdin's projections, B's p orbital along the axis of Vzz holds 0.88 electrons, and the two across it 0.82 each on average. These counts move charge from anions to cations, so they compare only between sites with like neighbours, and to about 0.03 electron. In our tests an imbalance of under 0.2 electron followed the gradient poorly.", "At Mo, Be1 and Be2, a coarser mesh of k-points may change the gradient by up to a quarter, or by 0.04 × 10²¹ V/m² where it is small.", "Where the asymmetry is near 1, Vzz's sign and axis say little."]}, "run_times": {"this_property": ["r²SCAN single point with electric field gradients, 2 runs (7 atoms): 8 s (3,200 k-points) and 23 s (6,272 k-points) on 16 vCPUs (Intel Xeon).", "r²SCAN single point (7 atoms, 1,512 k-points): 8 s on 16 vCPUs (Intel Xeon).", "Together these used 10 vCPU-minutes."]}}